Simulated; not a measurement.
{"formula": "Ca2NiIrN2", "space_group": "Pmmm", "property": "electric field gradients and quadrupole couplings", "method": {"name": "r²SCAN", "program": "our DFT code", "known_error": "In our tests on 74 crystals, none a known magnet or with a U, 83 quadrupole couplings lay typically 10% from the measured ones, but small ones can be far off, and in four salts with nearly degenerate d orbitals Fe's Mössbauer splittings were mostly 1.6 to 3 times too large."}, "notes": ["The gradients are for atoms at rest. Vzz is the tensor's principal value of largest size. A coupling is the size of eQVzz/h, for the isotope's tabulated quadrupole moment Q (Stone, IAEA, INDC(NDS)-0833, 2021). A site's number counts its element's sites in the structure's order. The gradients are calculated with harder PAW data than usual, which can change the gradients at elements other than Ir by about a tenth.", "Spin–orbit coupling is left out, which can move the gradients at and beside Ir. In our tests it moved some heavy elements' by next to nothing, and Bi's in Bi₂Se₃ by over half.", "The gradient at Ni and Ir is less sure than the known error says. In our repeats of gradients over 0.3 × 10²¹ V/m² that passed our other checks, our DFT code's and VASP's sizes differed by over a quarter at 17 of 48 sites of Ni and 12 of 44 of Ir, against 4% of all others."], "caution": "Some of these results are doubtful; see the notes after them.", "values": {"sites": {"Ca": {"Vzz_1e21_V_per_m2": 2.31, "asymmetry": 0.29, "isotope": "43Ca", "quadrupole_coupling_size_MHz": 2.28, "highest_NQR_line_MHz": 0.484}, "Ni": {"Vzz_1e21_V_per_m2": -1.22, "asymmetry": 0.48, "isotope": "61Ni", "quadrupole_coupling_size_MHz": 4.76, "highest_NQR_line_MHz": 2.47}, "N1": {"Vzz_1e21_V_per_m2": -4.64, "asymmetry": 0.1, "isotope": "14N", "quadrupole_coupling_size_MHz": 2.3, "highest_NQR_line_MHz": 1.78}, "N2": {"Vzz_1e21_V_per_m2": -2.65, "asymmetry": 0.1, "isotope": "14N", "quadrupole_coupling_size_MHz": 1.31, "highest_NQR_line_MHz": 1.01}}}, "structure": {"cell": {"a": 3.523, "b": 3.712, "c": 7.156}, "sites": [["Ca", "2q", 0, 0, 0.244], ["Ni", "1f", 0.5, 0.5, 0], ["Ir", "1h", 0.5, 0.5, 0.5], ["N", "1d", 0.5, 0, 0.5], ["N", "1e", 0, 0.5, 0]], "relaxed_in": "r²SCAN", "starting_structure": "a calculated one from the Open Quantum Materials Database"}, "ground_state": {"method": "r²SCAN", "program": "our DFT code", "energy_above_hull_meV_per_atom": 28, "magnetic_order": "antiferromagnetic", "kind_of_order_is_decided_in_this_method": false}, "notes_on_the_results": {"notes": ["The run for the nuclei lost most of the crystal's weak moments, so its values aren't those of the magnetic state.", "At Ir, a coarser mesh of k-points changes the gradient by 6%.", "By Löwdin's projections, Ir's d orbitals hold 7.78 electrons, and dxy + dx²−y² − (dxz + dyz)/2 − dz² is +1.02, with z along the axis of Vzz. These counts move charge from anions to cations, so they compare only between sites with like neighbours, and to about 0.03 electron. A positive imbalance makes Vzz more positive, but uneven p orbitals, which aren't counted, often outweigh it.", "At Ca, Ni, N1 and N2, a coarser mesh of k-points may change the gradient by up to a quarter, or by 0.04 × 10²¹ V/m² where it is small.", "The remaining notes are on the crystal's structure and ground state.", "The crystal lies 28 meV per atom above another structure of this formula, one from our own calculations in space group P4_2/mnm.", "The magnetic order is undecided, since the lowest states are too close to rank with confidence. Only some starts reach its moments, and DFT often gives such a metal moments that the real one lacks, so this one's may not be real."]}, "run_times": {"this_property": ["Our DFT code, r²SCAN single point with electric field gradients, 2 runs (12 atoms, spin-polarised, 800 eV cutoff): 1.7 min (504 k-points) and 3.9 min (1,014 k-points) on 16 vCPUs (AMD EPYC).", "Our DFT code, r²SCAN single point (12 atoms, 448 k-points, spin-polarised): 30 s on 16 vCPUs (AMD EPYC).", "Together these used 98 vCPU-minutes."]}}